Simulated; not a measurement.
{"formula": "Co3S4", "space_group": "Fd-3m", "property": "band gap and magnetic moments under pressure", "method": {"name": "r²SCAN, from cells of slightly less and more volume with the shape and atoms relaxed, at 0 K", "program": "dft", "known_error": "In our tests of r²SCAN on nine mostly stiff crystals without moments, the gap's dE/d ln V was on average 1.0 eV from the measured one and its dE/dP 7 meV per GPa, though a soft crystal's error per GPa can be many times that, and those tests say nothing of a magnet's slopes."}, "notes": ["The remaining notes are on the crystal's structure and ground state.", "r²SCAN's large moments can open a gap in a chalcogenide or pnictide of Fe, Co or Ni that is really a metal, as FeSe is, though a real gap may also be over twice as wide.", "r²SCAN can choose the wrong magnetic order, or give one to a crystal that really has none."], "structure": {"origin_choice": 2, "cell": {"a": 9.446}, "sites": [["Co", "8a", 0.125, 0.125, 0.125], ["Co", "16d", 0.5, 0.5, 0.5], ["S", "32e", 0.2618, 0.2618, 0.2618]], "relaxed_in": "r²SCAN", "starting_structure": "a measured one from the Crystallography Open Database"}, "values": {"gap_slope_with_pressure_meV_per_GPa": -27.8, "gap_slope_with_log_volume_eV": 2.98, "least_direct_gap_slope_with_log_volume_eV": 2.88, "log_moment_slope_with_log_volume": 1.17, "hydrostatic_bulk_modulus_GPa": 107}, "ground_state": {"method": "r²SCAN", "program": "dft", "energy_above_hull_meV_per_atom": 0, "band_gap_eV": 0.48, "magnetic_order": "antiferromagnetic"}, "notes_on_the_results": {"notes": ["With 2% less and more volume (steps of 0.02 in ln V), and the shape and atoms relaxed, in the same magnetic order, the pressure changes by +2.22 and −2.06 GPa, which is a bulk modulus of 107 GPa.", "The r²SCAN gap changes by −61 meV when squeezed and by +59 meV when stretched, so dE/d ln V is 2.98 eV and dE/dP is −27.8 meV per GPa.", "The least direct gap changes by −59 meV when squeezed and by +56 meV when stretched, so its dE/d ln V is 2.88 eV and its dE/dP is −26.9 meV per GPa.", "The integral of the spin density's size, which is 0.35 μB per atom, changes by −2.50% when squeezed and by +2.19% when stretched, so d ln m/d ln V is 1.17."]}, "run_times": {"this_property": ["r²SCAN relaxation in a fixed cell, 3 runs (14 atoms, 6×6×6 k-mesh, spin-polarised): from 10 s (1 step) to 20 s (3 steps) on 16 vCPUs (AMD EPYC), summing to 45 s.", "r²SCAN single point with band energies, 3 runs (14 atoms, 6×6×6 k-mesh, bands at 23 k-points, spin-polarised): 9 to 12 s each on 16 vCPUs (AMD EPYC), summing to 33 s.", "Together these used 21 vCPU-minutes."]}}